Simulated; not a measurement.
{"material": "amorphous Al₀.₈Sm₀.₂O₁.₅ on 4H-SiC", "family": "amorphous insulators on GaN and silicon carbide", "design": {"channel": "4H-SiC", "host": "Al", "guest": "Sm", "share": 0.2, "nitrogen": 0}, "what": "one periodic stack of amorphous Al₀.₈Sm₀.₂O₁.₅ and 4H-SiC(0001), with two interfaces", "formula": "Al35Sm9C120H24O78Si120", "method": "Quenched from the melt with the learned potential PET-MAD, and partly relaxed in r²SCAN (our DFT code) with the channel's inner planes held. The barriers use this stack's line-up, HSE06 edges for the channel, and dielectric-dependent PBE0 edges for the vibrating glass. The channel is two mirrored halves, whose backs are capped with hydrogen and face each other across a gap.", "check_against_measurements": {"summary": "Barriers for holes were compared with 18 photoemission values from three groups, mostly of simple oxides on GaN. A change of insulator within one group's values was 0.63 eV off, against 1.03 eV for predicting no change, but among the metal oxides alone it was hardly better than predicting no change. Barriers for electrons failed the same check (1.6 eV off, no better than no change), and oxynitrides, the interface's own dipole and the other properties are unchecked.", "properties": {"barrier for holes": {"bar": "missed, with an error in a change of 0.63 eV, where 0.5 was allowed and predicting no change gives 1.03", "least_change_taken_as_resolved": "0.65 eV"}}, "failed": {"barrier for electrons": "an error in a change of 1.63 eV, against a bar of 0.50 and 1.60 for predicting no change"}}, "known_limit": "Against 12 measured cases on GaN and SiC, ten of this method's conduction edges were within about 0.8 eV, as often high as low. MgO's was about 3 eV too low, and that of an oxide of Al and Ti 1.5 eV too high. So a change in the barrier for electrons between insulators was no better than predicting none. Where our DFT code holds a lanthanide's 4f shell in the core, it uses pslibrary's PAW files with an added f projector. That projector was set by agreement with VASP, so a repeat in VASP isn't wholly independent.", "caveats": ["The learned potential treated Sm as Y. DFT has Sm with its 4f shell in the core, so the edges leave out any 4f levels.", "By our own rule, a cell is partly crystallised if its cations' strongest Bragg peak is over half a perfect crystal's. Glassy ones have 0.15 to 0.4 of it, and some lie between.", "The hybrid's gaps of these glasses can miss those of real films by about 2 eV either way. Silica's is 9.9 eV against a measured 8.9 (Afanas'ev and Stesmans, 2000), and MgO's barriers on GaN are 2.3 eV for holes and 0.1 for electrons, against a measured 1.2 and 2.8 (Supardan and colleagues, 2019)."], "against_photoemission": "This very pair wasn't compared. In the check's Al₂O₃ on 4H-SiC, the insulator's conduction edge over the channel's valence edge is 0.82 eV below one group's measured value, and the barrier for holes is 0.71 eV above one group's measured value. This design may miss by another amount.", "quench_ps": 13.8, "partly_crystallised": false, "strongest_bragg_peak_of_the_cations": 0.197, "barriers_ev": {"electrons": 0.443, "holes": 3.187}, "r2scan_gap_at_one_k_point_ev": 2.806, "largest_force_left_ev_angstrom": 0.117, "structure_from_learned_potential": {"lattice_angstrom": [[9.228, 5.328, 0.0], [-9.228, 5.328, 0.0], [0.0, 0.0, 44.996]], "sites_fractional": [["Si", 0.0024, 0.5033, 0.6077], ["Si", 0.1647, 0.8356, 0.6106], ["Si", 0.0001, 0.0047, 0.6108], ["Si", 0.1673, 0.3403, 0.6092], ["Si", 0.3362, 0.6718, 0.6092], ["Si", 0.3361, 0.1722, 0.61], ["Si", 0.4983, 0.5024, 0.6073], ["Si", 0.6668, 0.8362, 0.6093], ["Si", 0.5011, 0.0052, 0.6095], ["Si", 0.6682, 0.3356, 0.61], ["Si", 0.8339, 0.6691, 0.6063], ["Si", 0.8361, 0.1761, 0.6107], ["C", 0.1687, 0.6714, 0.5955], ["C", 0.3313, 0.0022, 0.5963], ["C", 0.1672, 0.1713, 0.5965], ["C", 0.3333, 0.5035, 0.5946], ["C", 0.5017, 0.8372, 0.5952], ["C", 0.5024, 0.3371, 0.5953], ["C", 0.6672, 0.6695, 0.5945], ["C", 0.8336, 0.0051, 0.5968], ["C", 0.6686, 0.1709, 0.5954], ["C", 0.8347, 0.5023, 0.5947], ["C", 0.0004, 0.8379, 0.5954], ["C", 0.0017, 0.3374, 0.5946], ["Si", 0.1673, 0.6678, 0.5533], ["Si", 0.3326, 0.0, 0.5538], ["Si", 0.1666, 0.1674, 0.5538], ["Si", 0.3329, 0.5003, 0.5528], ["Si", 0.5004, 0.8341, 0.5533], ["Si", 0.5004, 0.3335, 0.5532], ["Si", 0.6666, 0.6672, 0.5526], ["Si", 0.8332, 0.0012, 0.5539], ["Si", 0.6671, 0.1673, 0.5535], ["Si", 0.8333, 0.4998, 0.5528], ["Si", 0.0006, 0.8347, 0.5532], ["Si", 0.0001, 0.3337, 0.5529], ["C", 0.1667, 0.5, 0.5392], ["C", 0.3333, 0.8333, 0.5392], ["C", 0.1667, 1.0, 0.5392], ["C", 0.3333, 0.3333, 0.5392], ["C", 0.5, 0.6667, 0.5392], ["C", 0.5, 0.1667, 0.5392], ["C", 0.6667, 0.5, 0.5392], ["C", 0.8333, 0.8333, 0.5392], ["C", 0.6667, 1.0, 0.5392], ["C", 0.8333, 0.3333, 0.5392], ["C", 0.0, 0.6667, 0.5392], ["C", 0.0, 0.1667, 0.5392], ["Si", 0.1667, 0.5, 0.4971], ["Si", 0.3333, 0.8333, 0.4971], ["Si", 0.1667, 1.0, 0.4971], ["Si", 0.3333, 0.3333, 0.4971], ["Si", 0.5, 0.6667, 0.4971], ["Si", 0.5, 0.1667, 0.4971], ["Si", 0.6667, 0.5, 0.4971], ["Si", 0.8333, 0.8333, 0.4971], ["Si", 0.6667, 1.0, 0.4971], ["Si", 0.8333, 0.3333, 0.4971], ["Si", 0.0, 0.6667, 0.4971], ["Si", 0.0, 0.1667, 0.4971], ["C", 0.1667, 0.6667, 0.4831], ["C", 0.3333, 0.0, 0.4831], ["C", 0.1667, 0.1667, 0.4831], ["C", 0.3333, 0.5, 0.4831], ["C", 0.5, 0.8333, 0.4831], ["C", 0.5, 0.3333, 0.4831], ["C", 0.6667, 0.6667, 0.4831], ["C", 0.8333, 0.0, 0.4831], ["C", 0.6667, 0.1667, 0.4831], ["C", 0.8333, 0.5, 0.4831], ["C", 0.0, 0.8333, 0.4831], ["C", 0.0, 0.3333, 0.4831], ["Si", 0.1667, 0.6667, 0.4412], ["Si", 0.3333, 0.0, 0.4412], ["Si", 0.1667, 0.1667, 0.4412], ["Si", 0.3333, 0.5, 0.4412], ["Si", 0.5, 0.8333, 0.4412], ["Si", 0.5, 0.3333, 0.4412], ["Si", 0.6667, 0.6667, 0.4412], ["Si", 0.8333, 0.0, 0.4412], ["Si", 0.6667, 0.1667, 0.4412], ["Si", 0.8333, 0.5, 0.4412], ["Si", 0.0, 0.8333, 0.4412], ["Si", 0.0, 0.3333, 0.4412], ["C", 1.0, 0.5, 0.4273], ["C", 0.1667, 0.8333, 0.4273], ["C", 0.0, 0.0, 0.4273], ["C", 0.1667, 0.3333, 0.4273], ["C", 0.3333, 0.6667, 0.4273], ["C", 0.3333, 0.1667, 0.4273], ["C", 0.5, 0.5, 0.4273], ["C", 0.6667, 0.8333, 0.4273], ["C", 0.5, 1.0, 0.4273], ["C", 0.6667, 0.3333, 0.4273], ["C", 0.8333, 0.6667, 0.4273], ["C", 0.8333, 0.1667, 0.4273], ["Si", 1.0, 0.5, 0.3852], ["Si", 0.1667, 0.8333, 0.3852], ["Si", 0.0, 0.0, 0.3852], ["Si", 0.1667, 0.3333, 0.3852], ["Si", 0.3333, 0.6667, 0.3852], ["Si", 0.3333, 0.1667, 0.3852], ["Si", 0.5, 0.5, 0.3852], ["Si", 0.6667, 0.8333, 0.3852], ["Si", 0.5, 1.0, 0.3852], ["Si", 0.6667, 0.3333, 0.3852], ["Si", 0.8333, 0.6667, 0.3852], ["Si", 0.8333, 0.1667, 0.3852], ["C", 0.1667, 0.6667, 0.3712], ["C", 0.3333, 0.0, 0.3712], ["C", 0.1667, 0.1667, 0.3712], ["C", 0.3333, 0.5, 0.3712], ["C", 0.5, 0.8333, 0.3712], ["C", 0.5, 0.3333, 0.3712], ["C", 0.6667, 0.6667, 0.3712], ["C", 0.8333, 0.0, 0.3712], ["C", 0.6667, 0.1667, 0.3712], ["C", 0.8333, 0.5, 0.3712], ["C", 0.0, 0.8333, 0.3712], ["C", 0.0, 0.3333, 0.3712], ["H", 0.1667, 0.6667, 0.3474], ["H", 0.3333, 0.0, 0.3474], ["H", 0.1667, 0.1667, 0.3474], ["H", 0.3333, 0.5, 0.3474], ["H", 0.5, 0.8333, 0.3474], ["H", 0.5, 0.3333, 0.3474], ["H", 0.6667, 0.6667, 0.3474], ["H", 0.8333, 0.0, 0.3474], ["H", 0.6667, 0.1667, 0.3474], ["H", 0.8333, 0.5, 0.3474], ["H", 0.0, 0.8333, 0.3474], ["H", 0.0, 0.3333, 0.3474], ["Si", 0.9995, 0.501, 0.001], ["Si", 0.1639, 0.8328, 0.9996], ["Si", 0.0004, 0.0008, 0.999], ["Si", 0.168, 0.3409, 0.9977], ["Si", 0.3367, 0.674, 0.0014], ["Si", 0.3342, 0.1622, 0.9968], ["Si", 0.4953, 0.5018, 0.9998], ["Si", 0.6654, 0.8354, 0.9985], ["Si", 0.5023, 0.0011, 0.0013], ["Si", 0.667, 0.3359, 0.0011], ["Si", 0.8369, 0.6695, 0.0008], ["Si", 0.8317, 0.1697, 0.9982], ["C", 0.1665, 0.6682, 0.0143], ["C", 0.3328, 0.9992, 0.0136], ["C", 0.17, 0.1712, 0.0112], ["C", 0.3329, 0.5038, 0.0139], ["C", 0.5025, 0.8356, 0.0149], ["C", 0.4972, 0.3333, 0.0127], ["C", 0.6664, 0.668, 0.013], ["C", 0.8325, 0.002, 0.0127], ["C", 0.6673, 0.1702, 0.014], ["C", 0.8337, 0.5012, 0.0146], ["C", 0.0003, 0.8352, 0.0143], ["C", 0.9995, 0.3336, 0.0133], ["Si", 0.1667, 0.6671, 0.0561], ["Si", 0.3329, 0.0001, 0.0556], ["Si", 0.1676, 0.1678, 0.0546], ["Si", 0.3331, 0.5003, 0.0559], ["Si", 0.5007, 0.8336, 0.0564], ["Si", 0.4987, 0.3327, 0.0554], ["Si", 0.6667, 0.6673, 0.0555], ["Si", 0.8331, 0.0004, 0.0551], ["Si", 0.6672, 0.1675, 0.056], ["Si", 0.8334, 0.5001, 0.0564], ["Si", 0.0, 0.8338, 0.056], ["Si", 0.9999, 0.3327, 0.0555], ["C", 0.1667, 0.5, 0.0698], ["C", 0.3333, 0.8333, 0.0698], ["C", 0.1667, 1.0, 0.0698], ["C", 0.3333, 0.3333, 0.0698], ["C", 0.5, 0.6667, 0.0698], ["C", 0.5, 0.1667, 0.0698], ["C", 0.6667, 0.5, 0.0698], ["C", 0.8333, 0.8333, 0.0698], ["C", 0.6667, 1.0, 0.0698], ["C", 0.8333, 0.3333, 0.0698], ["C", 0.0, 0.6667, 0.0698], ["C", 0.0, 0.1667, 0.0698], ["Si", 0.1667, 0.5, 0.1119], ["Si", 0.3333, 0.8333, 0.1119], ["Si", 0.1667, 1.0, 0.1119], ["Si", 0.3333, 0.3333, 0.1119], ["Si", 0.5, 0.6667, 0.1119], ["Si", 0.5, 0.1667, 0.1119], ["Si", 0.6667, 0.5, 0.1119], ["Si", 0.8333, 0.8333, 0.1119], ["Si", 0.6667, 1.0, 0.1119], ["Si", 0.8333, 0.3333, 0.1119], ["Si", 0.0, 0.6667, 0.1119], ["Si", 0.0, 0.1667, 0.1119], ["C", 0.1667, 0.6667, 0.1259], ["C", 0.3333, 0.0, 0.1259], ["C", 0.1667, 0.1667, 0.1259], ["C", 0.3333, 0.5, 0.1259], ["C", 0.5, 0.8333, 0.1259], ["C", 0.5, 0.3333, 0.1259], ["C", 0.6667, 0.6667, 0.1259], ["C", 0.8333, 0.0, 0.1259], ["C", 0.6667, 0.1667, 0.1259], ["C", 0.8333, 0.5, 0.1259], ["C", 0.0, 0.8333, 0.1259], ["C", 0.0, 0.3333, 0.1259], ["Si", 0.1667, 0.6667, 0.1679], ["Si", 0.3333, 0.0, 0.1679], ["Si", 0.1667, 0.1667, 0.1679], ["Si", 0.3333, 0.5, 0.1679], ["Si", 0.5, 0.8333, 0.1679], ["Si", 0.5, 0.3333, 0.1679], ["Si", 0.6667, 0.6667, 0.1679], ["Si", 0.8333, 0.0, 0.1679], ["Si", 0.6667, 0.1667, 0.1679], ["Si", 0.8333, 0.5, 0.1679], ["Si", 0.0, 0.8333, 0.1679], ["Si", 0.0, 0.3333, 0.1679], ["C", 1.0, 0.5, 0.1817], ["C", 0.1667, 0.8333, 0.1817], ["C", 0.0, 0.0, 0.1817], ["C", 0.1667, 0.3333, 0.1817], ["C", 0.3333, 0.6667, 0.1817], ["C", 0.3333, 0.1667, 0.1817], ["C", 0.5, 0.5, 0.1817], ["C", 0.6667, 0.8333, 0.1817], ["C", 0.5, 1.0, 0.1817], ["C", 0.6667, 0.3333, 0.1817], ["C", 0.8333, 0.6667, 0.1817], ["C", 0.8333, 0.1667, 0.1817], ["Si", 1.0, 0.5, 0.2238], ["Si", 0.1667, 0.8333, 0.2238], ["Si", 0.0, 0.0, 0.2238], ["Si", 0.1667, 0.3333, 0.2238], ["Si", 0.3333, 0.6667, 0.2238], ["Si", 0.3333, 0.1667, 0.2238], ["Si", 0.5, 0.5, 0.2238], ["Si", 0.6667, 0.8333, 0.2238], ["Si", 0.5, 1.0, 0.2238], ["Si", 0.6667, 0.3333, 0.2238], ["Si", 0.8333, 0.6667, 0.2238], ["Si", 0.8333, 0.1667, 0.2238], ["C", 0.1667, 0.6667, 0.2378], ["C", 0.3333, 0.0, 0.2378], ["C", 0.1667, 0.1667, 0.2378], ["C", 0.3333, 0.5, 0.2378], ["C", 0.5, 0.8333, 0.2378], ["C", 0.5, 0.3333, 0.2378], ["C", 0.6667, 0.6667, 0.2378], ["C", 0.8333, 0.0, 0.2378], ["C", 0.6667, 0.1667, 0.2378], ["C", 0.8333, 0.5, 0.2378], ["C", 0.0, 0.8333, 0.2378], ["C", 0.0, 0.3333, 0.2378], ["H", 0.1667, 0.6667, 0.2616], ["H", 0.3333, 0.0, 0.2616], ["H", 0.1667, 0.1667, 0.2616], ["H", 0.3333, 0.5, 0.2616], ["H", 0.5, 0.8333, 0.2616], ["H", 0.5, 0.3333, 0.2616], ["H", 0.6667, 0.6667, 0.2616], ["H", 0.8333, 0.0, 0.2616], ["H", 0.6667, 0.1667, 0.2616], ["H", 0.8333, 0.5, 0.2616], ["H", 0.0, 0.8333, 0.2616], ["H", 0.0, 0.3333, 0.2616], ["O", 0.2241, 0.9962, 0.7576], ["Sm", 0.7089, 0.2049, 0.7885], ["Al", 0.6758, 0.96, 0.8779], ["Al", 0.2973, 0.7524, 0.8984], ["O", 0.9984, 0.9935, 0.9633], ["O", 0.1347, 0.812, 0.6471], ["O", 0.1497, 0.5982, 0.9143], ["O", 0.1309, 0.1863, 0.8521], ["Sm", 0.1919, 0.3161, 0.7222], ["Al", 0.1918, 0.1724, 0.8921], ["O", 0.2082, 0.121, 0.6985], ["O", 0.9743, 0.6564, 0.6989], ["O", 0.2971, 0.1482, 0.8041], ["O", 0.9663, 0.9873, 0.7878], ["O", 0.5682, 0.1538, 0.8774], ["Al", 0.831, 0.7637, 0.8738], ["O", 0.0118, 0.5106, 0.9644], ["O", 0.9567, 0.9023, 0.7101], ["Sm", 0.275, 0.4707, 0.7926], ["O", 0.5203, 0.174, 0.7633], ["Al", 0.2486, 0.9733, 0.939], ["O", 0.9406, 0.2598, 0.8034], ["Al", 0.5765, 0.3277, 0.7394], ["O", 0.2585, 0.828, 0.8666], ["O", 0.4393, 0.715, 0.9084], ["O", 0.8579, 0.2096, 0.6464], ["Sm", 0.5192, 0.8836, 0.68], ["O", 0.7306, 0.7211, 0.8049], ["O", 0.3184, 0.8177, 0.7091], ["O", 0.9999, 0.5078, 0.6452], ["O", 0.2896, 0.0675, 0.8566], ["O", 0.7676, 0.4156, 0.7469], ["O", 0.988, 0.1898, 0.6952], ["Al", 0.77, 0.8075, 0.7162], ["O", 0.8707, 0.365, 0.6956], ["Sm", 0.4945, 0.5381, 0.9012], ["O", 0.7334, 0.9352, 0.7025], ["Al", 0.3272, 0.5216, 0.6678], ["Al", 0.0027, 0.3552, 0.6686], ["O", 0.6824, 0.533, 0.9149], ["Al", 0.6608, 0.5094, 0.9525], ["O", 0.6473, 0.1094, 0.6985], ["Al", 0.9828, 0.6542, 0.6607], ["O", 0.6632, 0.8132, 0.6459], ["O", 0.7926, 0.356, 0.8313], ["O", 0.1408, 0.2382, 0.7688], ["Al", 0.5048, 0.5693, 0.723], ["O", 0.3122, 0.5382, 0.7464], ["Al", 0.5697, 0.6007, 0.8267], ["O", 0.1613, 0.4821, 0.6941], ["O", 0.8211, 0.1716, 0.9619], ["O", 0.3398, 0.6846, 0.9642], ["Al", 0.7522, 0.2703, 0.8676], ["O", 0.5423, 0.2835, 0.6998], ["O", 0.6498, 0.8365, 0.9617], ["Al", 0.3724, 0.042, 0.7854], ["Al", 0.007, 0.2326, 0.8687], ["Al", 0.4262, 0.0137, 0.8568], ["O", 0.4803, 0.4196, 0.7451], ["Al", 0.0229, 0.0471, 0.6836], ["O", 0.6442, 0.9908, 0.9154], ["Al", 0.1287, 0.8919, 0.8718], ["O", 0.347, 0.1857, 0.6456], ["O", 0.3408, 0.1384, 0.9601], ["O", 0.362, 0.913, 0.9209], ["O", 0.9993, 0.0041, 0.6468], ["O", 0.8459, 0.1539, 0.75], ["Al", 0.9483, 0.1428, 0.7786], ["Al", 0.1569, 0.0844, 0.779], ["Al", 0.6816, 0.2651, 0.6797], ["O", 0.5266, 0.8947, 0.8524], ["O", 0.4925, 0.0574, 0.817], ["Al", 0.9806, 0.4141, 0.8254], ["O", 0.0467, 0.1938, 0.9048], ["Sm", 0.8665, 0.0272, 0.9336], ["O", 0.4996, 0.5197, 0.6442], ["O", 0.6683, 0.3518, 0.9637], ["O", 0.7873, 0.8872, 0.8892], ["Al", 0.5018, 0.8484, 0.9412], ["O", 0.6526, 0.9561, 0.7908], ["O", 0.0998, 0.6152, 0.744], ["O", 0.5055, 0.0092, 0.6449], ["O", 0.1658, 0.0067, 0.9069], ["O", 0.5013, 0.503, 0.9626], ["O", 0.0144, 0.7475, 0.79], ["Sm", 0.16, 0.8833, 0.7149], ["O", 0.3442, 0.6696, 0.6455], ["Al", 0.6422, 0.7907, 0.782], ["O", 0.123, 0.5498, 0.8036], ["Al", 0.1762, 0.5336, 0.9485], ["O", 0.3616, 0.3229, 0.8832], ["Al", 0.3808, 0.2499, 0.6811], ["O", 0.3685, 0.4046, 0.6913], ["O", 0.6715, 0.639, 0.6975], ["Al", 0.6665, 0.657, 0.6592], ["Sm", 0.9253, 0.5671, 0.9224], ["O", 0.4794, 0.6889, 0.8056], ["O", 0.9681, 0.7391, 0.8911], ["O", 0.675, 0.3415, 0.646], ["O", 0.3252, 0.8409, 0.7887], ["Al", 0.4859, 0.8773, 0.8127], ["Al", 0.3129, 0.2367, 0.8409], ["O", 0.9716, 0.8578, 0.8454], ["Al", 0.2623, 0.6369, 0.7197], ["O", 0.8296, 0.6493, 0.9644], ["Al", 0.9223, 0.5077, 0.7238], ["O", 0.1783, 0.3794, 0.9619], ["O", 0.6446, 0.7323, 0.7465], ["O", 0.0528, 0.406, 0.8585], ["O", 0.5147, 0.996, 0.9654], ["O", 0.8271, 0.6602, 0.6444], ["O", 0.433, 0.657, 0.6987], ["O", 0.8063, 0.3508, 0.9028], ["O", 0.1527, 0.83, 0.9634], ["O", 0.4154, 0.4244, 0.8243], ["Al", 0.9248, 0.8196, 0.8079], ["O", 0.1686, 0.3674, 0.646], ["Al", 0.8049, 0.1185, 0.7118], ["Al", 0.139, 0.696, 0.7819], ["Sm", 0.618, 0.1731, 0.929], ["O", 0.6469, 0.6339, 0.8616], ["O", 0.8125, 0.1363, 0.8646]]}, "structure_after_r2scan": {"lattice_angstrom": [[9.228, 5.328, 0.0], [-9.228, 5.328, 0.0], [0.0, 0.0, 44.996]], "sites_fractional": [["Si", 0.0014, 0.4993, 0.6074], ["Si", 0.1628, 0.8311, 0.6108], ["Si", 0.9995, 0.0011, 0.6102], ["Si", 0.1655, 0.3357, 0.6088], ["Si", 0.3347, 0.6672, 0.6095], ["Si", 0.3344, 0.1684, 0.6092], ["Si", 0.4964, 0.4986, 0.6069], ["Si", 0.6668, 0.8332, 0.6092], ["Si", 0.5013, 0.0046, 0.61], ["Si", 0.6672, 0.3334, 0.6095], ["Si", 0.8335, 0.6662, 0.6057], ["Si", 0.8338, 0.1724, 0.6103], ["C", 0.1681, 0.668, 0.5956], ["C", 0.3304, 0.9984, 0.5963], ["C", 0.1661, 0.1681, 0.596], ["C", 0.3317, 0.5002, 0.5944], ["C", 0.5007, 0.835, 0.596], ["C", 0.5011, 0.3343, 0.5949], ["C", 0.6662, 0.6664, 0.5943], ["C", 0.8328, 0.0024, 0.5966], ["C", 0.6673, 0.1684, 0.595], ["C", 0.8344, 0.4998, 0.5944], ["C", 0.9999, 0.8351, 0.5951], ["C", 0.0002, 0.3338, 0.5945], ["Si", 0.1674, 0.6674, 0.5533], ["Si", 0.3323, 0.999, 0.5538], ["Si", 0.1663, 0.1669, 0.5536], ["Si", 0.3325, 0.4997, 0.5528], ["Si", 0.5002, 0.8339, 0.5536], ["Si", 0.5003, 0.3331, 0.5531], ["Si", 0.6665, 0.6667, 0.5525], ["Si", 0.8329, 0.0007, 0.5538], ["Si", 0.6668, 0.1668, 0.5534], ["Si", 0.8333, 0.4993, 0.5526], ["Si", 0.0007, 0.8342, 0.5531], ["Si", 0.9999, 0.3331, 0.5528], ["C", 0.1667, 0.5, 0.5392], ["C", 0.3333, 0.8333, 0.5392], ["C", 0.1667, 1.0, 0.5392], ["C", 0.3333, 0.3333, 0.5392], ["C", 0.5, 0.6667, 0.5392], ["C", 0.5, 0.1667, 0.5392], ["C", 0.6667, 0.5, 0.5392], ["C", 0.8333, 0.8333, 0.5392], ["C", 0.6667, 1.0, 0.5392], ["C", 0.8333, 0.3333, 0.5392], ["C", 0.0, 0.6667, 0.5392], ["C", 0.0, 0.1667, 0.5392], ["Si", 0.1667, 0.5, 0.4971], ["Si", 0.3333, 0.8333, 0.4971], ["Si", 0.1667, 1.0, 0.4971], ["Si", 0.3333, 0.3333, 0.4971], ["Si", 0.5, 0.6667, 0.4971], ["Si", 0.5, 0.1667, 0.4971], ["Si", 0.6667, 0.5, 0.4971], ["Si", 0.8333, 0.8333, 0.4971], ["Si", 0.6667, 1.0, 0.4971], ["Si", 0.8333, 0.3333, 0.4971], ["Si", 0.0, 0.6667, 0.4971], ["Si", 0.0, 0.1667, 0.4971], ["C", 0.1667, 0.6667, 0.4831], ["C", 0.3333, 0.0, 0.4831], ["C", 0.1667, 0.1667, 0.4831], ["C", 0.3333, 0.5, 0.4831], ["C", 0.5, 0.8333, 0.4831], ["C", 0.5, 0.3333, 0.4831], ["C", 0.6667, 0.6667, 0.4831], ["C", 0.8333, 0.0, 0.4831], ["C", 0.6667, 0.1667, 0.4831], ["C", 0.8333, 0.5, 0.4831], ["C", 0.0, 0.8333, 0.4831], ["C", 0.0, 0.3333, 0.4831], ["Si", 0.1667, 0.6667, 0.4412], ["Si", 0.3333, 0.0, 0.4412], ["Si", 0.1667, 0.1667, 0.4412], ["Si", 0.3333, 0.5, 0.4412], ["Si", 0.5, 0.8333, 0.4412], ["Si", 0.5, 0.3333, 0.4412], ["Si", 0.6667, 0.6667, 0.4412], ["Si", 0.8333, 0.0, 0.4412], ["Si", 0.6667, 0.1667, 0.4412], ["Si", 0.8333, 0.5, 0.4412], ["Si", 0.0, 0.8333, 0.4412], ["Si", 0.0, 0.3333, 0.4412], ["C", 1.0, 0.5, 0.4273], ["C", 0.1667, 0.8333, 0.4273], ["C", 0.0, 0.0, 0.4273], ["C", 0.1667, 0.3333, 0.4273], ["C", 0.3333, 0.6667, 0.4273], ["C", 0.3333, 0.1667, 0.4273], ["C", 0.5, 0.5, 0.4273], ["C", 0.6667, 0.8333, 0.4273], ["C", 0.5, 1.0, 0.4273], ["C", 0.6667, 0.3333, 0.4273], ["C", 0.8333, 0.6667, 0.4273], ["C", 0.8333, 0.1667, 0.4273], ["Si", 1.0, 0.5, 0.3852], ["Si", 0.1667, 0.8333, 0.3852], ["Si", 0.0, 0.0, 0.3852], ["Si", 0.1667, 0.3333, 0.3852], ["Si", 0.3333, 0.6667, 0.3852], ["Si", 0.3333, 0.1667, 0.3852], ["Si", 0.5, 0.5, 0.3852], ["Si", 0.6667, 0.8333, 0.3852], ["Si", 0.5, 1.0, 0.3852], ["Si", 0.6667, 0.3333, 0.3852], ["Si", 0.8333, 0.6667, 0.3852], ["Si", 0.8333, 0.1667, 0.3852], ["C", 0.1667, 0.6667, 0.3712], ["C", 0.3333, 0.0, 0.3712], ["C", 0.1667, 0.1667, 0.3712], ["C", 0.3333, 0.5, 0.3712], ["C", 0.5, 0.8333, 0.3712], ["C", 0.5, 0.3333, 0.3712], ["C", 0.6667, 0.6667, 0.3712], ["C", 0.8333, 0.0, 0.3712], ["C", 0.6667, 0.1667, 0.3712], ["C", 0.8333, 0.5, 0.3712], ["C", 0.0, 0.8333, 0.3712], ["C", 0.0, 0.3333, 0.3712], ["H", 0.1667, 0.6667, 0.3474], ["H", 0.3333, 0.0, 0.3474], ["H", 0.1667, 0.1667, 0.3474], ["H", 0.3333, 0.5, 0.3474], ["H", 0.5, 0.8333, 0.3474], ["H", 0.5, 0.3333, 0.3474], ["H", 0.6667, 0.6667, 0.3474], ["H", 0.8333, 0.0, 0.3474], ["H", 0.6667, 0.1667, 0.3474], ["H", 0.8333, 0.5, 0.3474], ["H", 0.0, 0.8333, 0.3474], ["H", 0.0, 0.3333, 0.3474], ["Si", 0.9999, 0.498, 0.0018], ["Si", 0.1625, 0.8289, 0.0001], ["Si", 0.0014, 0.998, 0.9994], ["Si", 0.1671, 0.3368, 0.9983], ["Si", 0.3357, 0.6703, 0.0021], ["Si", 0.3333, 0.1587, 0.9968], ["Si", 0.494, 0.4984, 0.0004], ["Si", 0.6649, 0.8313, 0.9993], ["Si", 0.5004, 0.996, 0.0013], ["Si", 0.667, 0.333, 0.001], ["Si", 0.8356, 0.6665, 0.001], ["Si", 0.8315, 0.1667, 0.9985], ["C", 0.1665, 0.6658, 0.0148], ["C", 0.3322, 0.9963, 0.0136], ["C", 0.17, 0.1684, 0.0115], ["C", 0.332, 0.5006, 0.0143], ["C", 0.5018, 0.8324, 0.0152], ["C", 0.4968, 0.3301, 0.0127], ["C", 0.6655, 0.6649, 0.0135], ["C", 0.8329, 0.999, 0.0128], ["C", 0.6657, 0.1666, 0.0138], ["C", 0.8337, 0.4987, 0.0147], ["C", 0.9992, 0.8321, 0.0146], ["C", 0.999, 0.3305, 0.0139], ["Si", 0.1667, 0.6668, 0.0563], ["Si", 0.3328, 0.9996, 0.0556], ["Si", 0.1678, 0.1675, 0.0548], ["Si", 0.333, 0.4998, 0.0561], ["Si", 0.5005, 0.833, 0.0565], ["Si", 0.4985, 0.3319, 0.0554], ["Si", 0.6665, 0.6668, 0.0557], ["Si", 0.8332, 0.9998, 0.0552], ["Si", 0.6667, 0.1669, 0.0559], ["Si", 0.8334, 0.4996, 0.0563], ["Si", 0.9996, 0.833, 0.0561], ["Si", 0.9997, 0.3321, 0.0557], ["C", 0.1667, 0.5, 0.0698], ["C", 0.3333, 0.8333, 0.0698], ["C", 0.1667, 1.0, 0.0698], ["C", 0.3333, 0.3333, 0.0698], ["C", 0.5, 0.6667, 0.0698], ["C", 0.5, 0.1667, 0.0698], ["C", 0.6667, 0.5, 0.0698], ["C", 0.8333, 0.8333, 0.0698], ["C", 0.6667, 1.0, 0.0698], ["C", 0.8333, 0.3333, 0.0698], ["C", 0.0, 0.6667, 0.0698], ["C", 0.0, 0.1667, 0.0698], ["Si", 0.1667, 0.5, 0.1119], ["Si", 0.3333, 0.8333, 0.1119], ["Si", 0.1667, 1.0, 0.1119], ["Si", 0.3333, 0.3333, 0.1119], ["Si", 0.5, 0.6667, 0.1119], ["Si", 0.5, 0.1667, 0.1119], ["Si", 0.6667, 0.5, 0.1119], ["Si", 0.8333, 0.8333, 0.1119], ["Si", 0.6667, 1.0, 0.1119], ["Si", 0.8333, 0.3333, 0.1119], ["Si", 0.0, 0.6667, 0.1119], ["Si", 0.0, 0.1667, 0.1119], ["C", 0.1667, 0.6667, 0.1259], ["C", 0.3333, 0.0, 0.1259], ["C", 0.1667, 0.1667, 0.1259], ["C", 0.3333, 0.5, 0.1259], ["C", 0.5, 0.8333, 0.1259], ["C", 0.5, 0.3333, 0.1259], ["C", 0.6667, 0.6667, 0.1259], ["C", 0.8333, 0.0, 0.1259], ["C", 0.6667, 0.1667, 0.1259], ["C", 0.8333, 0.5, 0.1259], ["C", 0.0, 0.8333, 0.1259], ["C", 0.0, 0.3333, 0.1259], ["Si", 0.1667, 0.6667, 0.1679], ["Si", 0.3333, 0.0, 0.1679], ["Si", 0.1667, 0.1667, 0.1679], ["Si", 0.3333, 0.5, 0.1679], ["Si", 0.5, 0.8333, 0.1679], ["Si", 0.5, 0.3333, 0.1679], ["Si", 0.6667, 0.6667, 0.1679], ["Si", 0.8333, 0.0, 0.1679], ["Si", 0.6667, 0.1667, 0.1679], ["Si", 0.8333, 0.5, 0.1679], ["Si", 0.0, 0.8333, 0.1679], ["Si", 0.0, 0.3333, 0.1679], ["C", 1.0, 0.5, 0.1817], ["C", 0.1667, 0.8333, 0.1817], ["C", 0.0, 0.0, 0.1817], ["C", 0.1667, 0.3333, 0.1817], ["C", 0.3333, 0.6667, 0.1817], ["C", 0.3333, 0.1667, 0.1817], ["C", 0.5, 0.5, 0.1817], ["C", 0.6667, 0.8333, 0.1817], ["C", 0.5, 1.0, 0.1817], ["C", 0.6667, 0.3333, 0.1817], ["C", 0.8333, 0.6667, 0.1817], ["C", 0.8333, 0.1667, 0.1817], ["Si", 1.0, 0.5, 0.2238], ["Si", 0.1667, 0.8333, 0.2238], ["Si", 0.0, 0.0, 0.2238], ["Si", 0.1667, 0.3333, 0.2238], ["Si", 0.3333, 0.6667, 0.2238], ["Si", 0.3333, 0.1667, 0.2238], ["Si", 0.5, 0.5, 0.2238], ["Si", 0.6667, 0.8333, 0.2238], ["Si", 0.5, 1.0, 0.2238], ["Si", 0.6667, 0.3333, 0.2238], ["Si", 0.8333, 0.6667, 0.2238], ["Si", 0.8333, 0.1667, 0.2238], ["C", 0.1667, 0.6667, 0.2378], ["C", 0.3333, 0.0, 0.2378], ["C", 0.1667, 0.1667, 0.2378], ["C", 0.3333, 0.5, 0.2378], ["C", 0.5, 0.8333, 0.2378], ["C", 0.5, 0.3333, 0.2378], ["C", 0.6667, 0.6667, 0.2378], ["C", 0.8333, 0.0, 0.2378], ["C", 0.6667, 0.1667, 0.2378], ["C", 0.8333, 0.5, 0.2378], ["C", 0.0, 0.8333, 0.2378], ["C", 0.0, 0.3333, 0.2378], ["H", 0.1667, 0.6667, 0.2616], ["H", 0.3333, 0.0, 0.2616], ["H", 0.1667, 0.1667, 0.2616], ["H", 0.3333, 0.5, 0.2616], ["H", 0.5, 0.8333, 0.2616], ["H", 0.5, 0.3333, 0.2616], ["H", 0.6667, 0.6667, 0.2616], ["H", 0.8333, 0.0, 0.2616], ["H", 0.6667, 0.1667, 0.2616], ["H", 0.8333, 0.5, 0.2616], ["H", 0.0, 0.8333, 0.2616], ["H", 0.0, 0.3333, 0.2616], ["O", 0.213, 0.9723, 0.7577], ["Sm", 0.7029, 0.1898, 0.7867], ["Al", 0.6649, 0.9422, 0.8779], ["Al", 0.2908, 0.7454, 0.9], ["O", 0.0068, 0.9915, 0.9637], ["O", 0.1304, 0.8022, 0.6471], ["O", 0.1479, 0.5848, 0.9148], ["O", 0.1241, 0.1675, 0.851], ["Sm", 0.1888, 0.298, 0.7236], ["Al", 0.1811, 0.1548, 0.891], ["O", 0.2052, 0.105, 0.697], ["O", 0.9599, 0.6396, 0.6981], ["O", 0.2881, 0.1206, 0.8044], ["O", 0.9518, 0.9618, 0.7885], ["O", 0.5539, 0.132, 0.8751], ["Al", 0.8211, 0.7453, 0.8737], ["O", 0.0145, 0.5051, 0.9654], ["O", 0.9494, 0.8908, 0.7091], ["Sm", 0.2453, 0.4373, 0.7968], ["O", 0.5059, 0.1494, 0.7614], ["Al", 0.2308, 0.9642, 0.9394], ["O", 0.9446, 0.2471, 0.8037], ["Al", 0.5656, 0.3012, 0.7373], ["O", 0.2473, 0.8059, 0.8667], ["O", 0.4342, 0.7104, 0.9097], ["O", 0.8494, 0.2032, 0.6462], ["Sm", 0.5132, 0.8678, 0.6801], ["O", 0.7184, 0.6908, 0.8041], ["O", 0.3156, 0.796, 0.7104], ["O", 0.9982, 0.5, 0.6448], ["O", 0.2772, 0.0423, 0.8567], ["O", 0.7558, 0.3931, 0.7459], ["O", 0.9793, 0.1718, 0.6944], ["Al", 0.7653, 0.7893, 0.7166], ["O", 0.8663, 0.3533, 0.6944], ["Sm", 0.4797, 0.5206, 0.9008], ["O", 0.7202, 0.9142, 0.7057], ["Al", 0.3207, 0.5073, 0.6679], ["Al", 0.9983, 0.3448, 0.6684], ["O", 0.6712, 0.5163, 0.9152], ["Al", 0.6563, 0.5055, 0.9529], ["O", 0.6492, 0.0982, 0.699], ["Al", 0.9763, 0.6426, 0.6601], ["O", 0.6647, 0.8081, 0.6458], ["O", 0.7835, 0.3376, 0.8313], ["O", 0.1313, 0.2082, 0.7703], ["Al", 0.5089, 0.5453, 0.7199], ["O", 0.2822, 0.5118, 0.7499], ["Al", 0.5611, 0.5754, 0.8264], ["O", 0.1558, 0.467, 0.6938], ["O", 0.8222, 0.1674, 0.9625], ["O", 0.3388, 0.6783, 0.9648], ["Al", 0.7371, 0.2467, 0.8666], ["O", 0.5358, 0.2596, 0.6979], ["O", 0.6496, 0.8285, 0.9625], ["Al", 0.3626, 0.0175, 0.7844], ["Al", 0.0005, 0.2171, 0.8669], ["Al", 0.4127, 0.9874, 0.8556], ["O", 0.4687, 0.3936, 0.7423], ["Al", 0.0212, 0.0349, 0.6828], ["O", 0.6344, 0.9791, 0.9152], ["Al", 0.1175, 0.8715, 0.8717], ["O", 0.3425, 0.1772, 0.6445], ["O", 0.3384, 0.1319, 0.9599], ["O", 0.3475, 0.9109, 0.9202], ["O", 0.9979, 0.9966, 0.646], ["O", 0.8469, 0.1406, 0.7503], ["Al", 0.9407, 0.1202, 0.7797], ["Al", 0.1434, 0.0536, 0.7803], ["Al", 0.6785, 0.2437, 0.6767], ["O", 0.5173, 0.874, 0.8518], ["O", 0.4827, 0.0334, 0.8159], ["Al", 0.9699, 0.3999, 0.8256], ["O", 0.0452, 0.1896, 0.9032], ["Sm", 0.8666, 0.0224, 0.9335], ["O", 0.4972, 0.5151, 0.6437], ["O", 0.6682, 0.3498, 0.9637], ["O", 0.7746, 0.8676, 0.8887], ["Al", 0.504, 0.8372, 0.9424], ["O", 0.6438, 0.9291, 0.7896], ["O", 0.0866, 0.6007, 0.7429], ["O", 0.511, 0.0165, 0.6456], ["O", 0.1456, 0.9887, 0.9067], ["O", 0.4975, 0.4981, 0.9633], ["O", 0.0069, 0.7342, 0.7891], ["Sm", 0.1556, 0.8656, 0.7135], ["O", 0.3417, 0.6595, 0.6459], ["Al", 0.6295, 0.7609, 0.7814], ["O", 0.1022, 0.5367, 0.8036], ["Al", 0.1764, 0.526, 0.9492], ["O", 0.3548, 0.2965, 0.8832], ["Al", 0.3773, 0.2345, 0.68], ["O", 0.3681, 0.3899, 0.6899], ["O", 0.6709, 0.6258, 0.6958], ["Al", 0.666, 0.6495, 0.6578], ["Sm", 0.9139, 0.5435, 0.9228], ["O", 0.47, 0.6644, 0.8063], ["O", 0.9581, 0.7213, 0.891], ["O", 0.6739, 0.3388, 0.6455], ["O", 0.3167, 0.8183, 0.7877], ["Al", 0.4783, 0.8541, 0.8118], ["Al", 0.3068, 0.2115, 0.8407], ["O", 0.9601, 0.836, 0.8451], ["Al", 0.2535, 0.6148, 0.7212], ["O", 0.8241, 0.646, 0.9645], ["Al", 0.9108, 0.4907, 0.7227], ["O", 0.1768, 0.3712, 0.9624], ["O", 0.6392, 0.7008, 0.7462], ["O", 0.0597, 0.3926, 0.8561], ["O", 0.5097, 0.9829, 0.9654], ["O", 0.826, 0.655, 0.6436], ["O", 0.4238, 0.6326, 0.7007], ["O", 0.7922, 0.3283, 0.9013], ["O", 0.1488, 0.822, 0.9642], ["O", 0.4102, 0.3988, 0.8253], ["Al", 0.9105, 0.7945, 0.8078], ["O", 0.1636, 0.358, 0.6457], ["Al", 0.8016, 0.1, 0.7125], ["Al", 0.1286, 0.6796, 0.7806], ["Sm", 0.5852, 0.1568, 0.9278], ["O", 0.6405, 0.6139, 0.8611], ["O", 0.8048, 0.1191, 0.864]]}, "definitions": "The barrier for holes is the channel's valence edge less the insulator's, and that for electrons is the insulator's conduction edge less the channel's. By our own rule, the glass's valence edge passes over one filled level for every 20 anions, which in oxides usually puts it 0.2 to 0.7 eV under the highest, and with nitrogen can put it further. Its conduction edge passes over up to as many empty levels that are spread over fewer than ten atoms.", "run_times": ["r²SCAN and HSE06 on the channel's crystal in our DFT code (8 atoms): 8 s on 16 vCPUs (Intel Xeon).", "melt, quench and vibrations of the glass with PET-MAD, 6 runs (115 atoms): 1,378 to 2,561 s each on 4 vCPUs (AMD EPYC).", "r²SCAN relaxation of the glass in our DFT code, 6 runs (115 atoms): 91 to 213 s each on 16 vCPUs (AMD EPYC, Intel Xeon).", "levels of the glass in our DFT code, once with HSE06 and twice with dielectric-dependent PBE0, 6 runs (115 atoms): 148 to 347 s each on 16 vCPUs (AMD EPYC, Intel Xeon).", "melt and quench of the insulator on the channel with PET-MAD, 10 runs (290 atoms): 529 to 1,495 s each on 16 vCPUs (AMD EPYC, Intel Xeon).", "r²SCAN relaxation of the stack in our DFT code, 10 runs (386 atoms): 174 to 609 s each on 16 vCPUs (Intel Xeon)."]}